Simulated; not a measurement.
{"formula": "Ba5Ru2O10", "space_group": "P6_3/mmc", "property": "core-level shift in X-ray photoemission", "of": {"line": "O 1s", "reference": "IrO₂, in space group 136"}, "method": {"name": "r²SCAN without spin–orbit coupling, with a core electron taken out of one atom in a supercell of 136 atoms, and the valence electrons relaxed (ΔSCF). Our own script subtracts the reference crystal's result", "program": "VASP 6.6.1, with our DFT code and pydefect 0.10.1 for a charged supercell's images", "known_error": "Our only tests on magnets were ten lines of Fe, Co, Ni, NiO, Co₃Sn₂S₂, CuBi₂O₄ and VN (to which r²SCAN gives moments), of which divalent Cu's lay 1.5 eV below the measured one, and the others from 0.7 below to 0.4 above, while in ionic oxides without moments most lines were about 1 eV too high."}, "notes": ["The spins were started in the crystal's antiferromagnetic order. The reference, IrO₂, is calculated with no moments allowed, so any shift includes what the moments themselves do.", "The hole leaves the supercell charged. The screening part includes a correction of +0.26 eV for its periodic images, with the electrons' permittivity of 5.2 to 6.5 that our DFT code gives in PBEsol+U.", "Counted from the valence band's top, as the known error's measurements of such crystals are too, a shift tells as much of that top as of the atom's charge. Counted from the Fermi level, as most spectra are, the line would lie higher by up to that top's real distance from the conduction band. The top is r²SCAN's, whose error differs between kinds of state, so a small shift between two crystals with unlike tops may be the functional's.", "The sites of O are numbered as the structure lists them, and a value without a site is the mean over its atoms.", "A positive shift is a higher binding energy than the reference's. The initial-state part is from the level's depth in the ground state, and the screening part is positive where the hole is screened less well than in the reference. Satellites, vibrations and surfaces are left out.", "The level's depth is from the crystal's own cell, and the screening part from two runs of the supercell with the same settings, with the hole and without. There the hole's atom is a species of its own, and the others may have softer PAW files.", "The reference was calculated at its measured structure.", "The remaining notes are on the crystal's structure and ground state.", "A real form can lie above another if it is made at high pressure or temperature. DFT can also misrank two forms, as r²SCAN puts rutile above anatase, and hcp Co above bcc.", "r²SCAN can choose the wrong magnetic order, or give one to a crystal that really has none."], "caution": "The crystal's structure or ground state is in some doubt; see the notes after the results.", "values": {"binding_energy_from_the_valence_band_top_eV": 528.22, "binding_energy_shift_eV": -1.78, "initial_state_part_eV": -2.52, "screening_part_eV": 0.73, "binding_energy_from_the_valence_band_top_by_site_eV": {"O1": 526.61, "O2": 528.52, "O3": 528.33}, "binding_energy_shift_by_site_eV": {"O1": -3.39, "O2": -1.48, "O3": -1.67}, "initial_state_part_by_site_eV": {"O1": -4.13, "O2": -2.28, "O3": -2.37}, "screening_part_by_site_eV": {"O1": 0.74, "O2": 0.8, "O3": 0.7}, "counted_from": "the valence band's top", "reference_counted_from": "the Fermi level"}, "structure": {"cell": {"a": 5.969, "c": 17.891}, "sites": [["Ba", "2c", "1/3", "2/3", 0.25], ["Ba", "4e", 0, 0, 0.1355], ["Ba", "4f", "1/3", "2/3", 0.0155], ["Ru", "4f", "1/3", "2/3", 0.6733], ["O", "2a", 0, 0, 0], ["O", "6h", 0.813, 0.626, 0.25], ["O", "12k", 0.4878, 0.9756, 0.6165]], "relaxed_in": "r²SCAN", "starting_structure": "a measured one from the Crystallography Open Database"}, "ground_state": {"method": "r²SCAN", "program": "our DFT code", "energy_above_hull_meV_per_atom": 9, "magnetic_order": "antiferromagnetic"}, "notes_on_the_results": {"notes": ["The remaining notes are on the crystal's structure and ground state.", "The crystal lies 9 meV per atom above another structure of this formula, one built by analogy with a form of Ba₅Nb₂O₁₀, in space group C222_1.", "Without a U, the gap in r²SCAN of a compound with moments on an open d shell can be several times too narrow.", "The ground state leaves out spin–orbit coupling, which is strong on Ru, and can change or remove the moments, and with them the order and any gap."]}, "run_times": {"this_property": ["Our DFT code, PBEsol+U DFPT permittivity and Born charges with their ground state (68 atoms, 24 k-points, 64-point k-mesh for the field's response in a reduced basis, spin-polarised): 53 min on 32 vCPUs (Intel Xeon).", "pydefect, image-charge correction: 1 s on 4 vCPUs (Intel Xeon).", "Its runs, timed or not, include those on its reference."]}}